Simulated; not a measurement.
{"formula": "WMo2Te2Se4", "space_group": "P3m1", "property": "orbital make-up of the electronic states", "method": {"name": "r²SCAN+rVV10, with Löwdin's projections of the states", "program": "our DFT code", "known_error": "In our tests on 61 crystals, our DFT code and VASP agreed within 0.05 eV on a centre and 1 point on a share nine times in ten, but another choice of orbitals often changes a share by 10 to 60% of itself, and typically moves a centre by 0.1 eV, or by 0.3 for an early metal's d and 0.7 for a metal's p."}, "notes": ["Our DFT code projects the states on free atoms' orbitals, made orthogonal by Löwdin's method, and our own script averages over energy, so counts and shares are approximate.", "A shell's centre is the mean energy of the middle 80% of its filled states, over all its element's atoms, and its marks are the means around their 10% and 90% points. Its count includes its share of the bonds, so a formally empty shell has one too.", "Energies are from the valence-band top, and states are counted down to −17 eV. A shell may have gaps between its marks, so its centre is a mean and needn't be a level. Weight in a distant band can pull a mark far out, and the centre too.", "The shares of the highest filled and the lowest empty state are means over any states that are degenerate with them. Those within 0.3 eV can differ, since a flatter band nearby can outweigh that state.", "The rest of the states lies in shells that aren't named, such as most elements' outer s, or in no orbital, as between the atoms. Most metals' empty p shells aren't projected on, so their neighbours' counts and shares take in part of that weight.", "These states are calculated without spin–orbit coupling, which would split Se 4p, Te 5p and W 5d.", "The remaining notes are on the crystal's structure and ground state.", "Without spin–orbit coupling, a narrow gap in r²SCAN+rVV10 of a compound of Sb, Te, Hg or Tl can be too wide as well as too narrow."], "values": {"filled_shells": {"W 5d": {"electrons_per_atom": 5.0, "centre_eV": -3.33, "lower_mark_eV": null, "upper_mark_eV": -1.1}, "Mo 4d": {"electrons_per_atom": 5.4, "centre_eV": -2.76, "lower_mark_eV": -6.9, "upper_mark_eV": -0.7}, "Te 5s": {"electrons_per_atom": 1.8, "centre_eV": -11.32, "lower_mark_eV": -12.8, "upper_mark_eV": -6.3}, "Te 5p": {"electrons_per_atom": 4.0, "centre_eV": -3.18, "lower_mark_eV": -5.7, "upper_mark_eV": -0.7}, "Se 4p": {"electrons_per_atom": 4.2, "centre_eV": -3.83, "lower_mark_eV": -6.0, "upper_mark_eV": -1.8}}, "shares_within_0.3_eV_of_the_valence_band_top_percent": {"Mo 4d": 47, "Te 5p": 45, "W 5d": 1, "Se 4p": 1, "the rest": 4}, "shares_within_0.3_eV_of_the_conduction_band_bottom_percent": {"Mo 4d": 74, "Se 4p": 14, "W 5d": 3, "Te 5p": 3, "the rest": 6}, "shares_of_the_highest_filled_state_percent": {"Te 5p": 90, "Mo 4d": 7, "the rest": 3}, "shares_of_the_lowest_empty_state_percent": {"Mo 4d": 82, "Se 4p": 11, "the rest": 7}}, "structure": {"cell": {"a": 3.375, "c": 20.889}, "sites": [["W", "1a", 0, 0, 0], ["Mo", "1a", 0, 0, 0.3604], ["Mo", "1b", "1/3", "2/3", 0.689], ["Te", "1b", "1/3", "2/3", 0.2714], ["Te", "1b", "1/3", "2/3", 0.4494], ["Se", "1a", 0, 0, 0.6107], ["Se", "1a", 0, 0, 0.7673], ["Se", "1b", "1/3", "2/3", 0.0785], ["Se", "1b", "1/3", "2/3", 0.9215]], "relaxed_in": "r²SCAN+rVV10", "starting_structure": "a calculated one from the Alexandria database"}, "ground_state": {"method": "r²SCAN+rVV10", "program": "our DFT code", "energy_above_hull_meV_per_atom": 39, "magnetic_order": "none"}, "notes_on_the_results": {"notes": ["Part of W 5d lies far down, among the s bands, which pull its lower mark down to −8.2 eV, so that isn't given as a value."]}, "run_times": {"this_property": ["Our DFT code, r²SCAN+rVV10 single point with density of states (9 atoms, 300 k-points, 1,083-point k-mesh for the density of states): 48 s on 16 vCPUs (AMD EPYC)."]}}